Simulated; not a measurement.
{"formula": "Sc3PdGa", "space_group": "Cmcm", "property": "Bader charges", "method": {"name": "r²SCAN, with Bader's analysis of the density", "program": "our DFT code", "known_error": "In our tests on over 100 crystals, our DFT code's and VASP's mean charges of an element differed by 0.01 e in the median, and by about 0.3 e at most, in perchlorates, where our DFT code's match a calculation with all the electrons."}, "notes": ["Sites are numbered by element in the order of the structure's list, and are given only where an element's atoms differ by 0.05 e or more.", "A Bader charge is not an oxidation state: in a salt it's usually smaller, and in an alloy it also counts how the atoms share the space.", "Our own script averages the atoms' charges, and gives any maximum of the density on a bond between two like atoms of a non-metal or metalloid to those atoms.", "Electrons between the atoms, as in an electride, count as an atom's unless the density has a maximum there.", "The remaining notes are on the crystal's structure and ground state.", "r²SCAN can give a metal moments that are too large, or that the real one lacks, and can choose the wrong order."], "structure": {"cell": {"a": 4.729, "b": 17.65, "c": 4.714}, "sites": [["Sc", "4c", 0, 0.0621, 0.25], ["Sc", "4c", 0, 0.2497, 0.25], ["Sc", "4c", 0, 0.4364, 0.25], ["Pd", "4c", 0, 0.6565, 0.25], ["Ga", "4c", 0, 0.8459, 0.25]], "relaxed_in": "r²SCAN", "starting_structure": "a calculated one from the Alexandria database"}, "values": {"mean_charges_e": {"Sc": 1.24, "Pd": -1.93, "Ga": -1.54}, "charges_of_unlike_sites_e": {"Sc1": 1.07, "Sc2": 1.54, "Sc3": 1.11}, "mean_basin_volumes_Å3": {"Sc": 13.9, "Pd": 28.2, "Ga": 26.2}, "electrons_outside_the_atoms_per_formula_unit": 0.25}, "ground_state": {"method": "r²SCAN", "program": "our DFT code", "energy_above_hull_meV_per_atom": 86, "magnetic_order": "antiferromagnetic"}, "notes_on_the_results": {"notes": ["The density has maxima away from the nuclei, whose 0.25 electrons per formula unit belong to no atom.", "The basins leave out 2% of the cell, where the density is under 0.001 electrons per bohr³ or belongs to no atom."]}, "run_times": {"this_property": ["Our DFT code, r²SCAN single point with Bader charges (20 atoms, 224 k-points, spin-polarised): 1.8 min on 16 vCPUs (Intel Xeon)."]}}